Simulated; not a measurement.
{"formula": "Ir", "space_group": "R-3m", "property": "orbital make-up of the electronic states", "method": {"name": "r²SCAN, with Löwdin's projections of the states", "program": "our DFT code", "known_error": "In our tests on 61 crystals, our DFT code and VASP agreed within 0.05 eV on a centre and 1 point on a share nine times in ten, but another choice of orbitals often changes a share by 10 to 60% of itself, and typically moves a centre by 0.1 eV, or by 0.3 for an early metal's d and 0.7 for a metal's p."}, "notes": ["Our DFT code projects the states on free atoms' orbitals, made orthogonal by Löwdin's method, and our own script averages over energy, so counts and shares are approximate.", "A shell's centre is the mean energy of the middle 80% of its filled states, over all its element's atoms, and its marks are the means around their 10% and 90% points. Its count includes its share of the bonds, so a formally empty shell has one too.", "Energies are from the Fermi level, and states are counted down to −12 eV. A shell may have gaps between its marks, so its centre is a mean and needn't be a level. Weight in a distant band can pull a mark far out, and the centre too.", "Densities of states are of both spins, and are converged to about 5%, except beside narrow peaks and in dips. Those at the Fermi level are averaged over about 0.1 eV, so beside a steep edge they take in its tail.", "The rest of the states lies in shells that aren't named, such as most elements' outer s, or in no orbital, as between the atoms. Most metals' empty p shells aren't projected on, so their neighbours' counts and shares take in part of that weight.", "These states are calculated without spin–orbit coupling, which would split Ir 5d."], "caution": "The crystal's structure or ground state is in some doubt; see the notes after the results.", "structure": {"cell": {"a": 2.721, "c": 19.992}, "sites": [["Ir", "3a", 0, 0, 0], ["Ir", "6c", 0, 0, 0.2231]], "relaxed_in": "r²SCAN", "starting_structure": "a calculated one from the Open Quantum Materials Database"}, "values": {"filled_shells": {"Ir 5d": {"electrons_per_atom": 7.8, "centre_eV": -4.06, "lower_mark_eV": -7.1, "upper_mark_eV": -0.9}}, "states_at_the_fermi_level_per_eV_per_atom": 1.01, "mean_states_per_eV_per_atom_in_ranges_from_the_fermi_level": {"−1.5 to 0 eV": 0.87, "−0.3 to 0 eV": 0.98, "0 to 0.3 eV": 1.04, "0 to 1.5 eV": 1.11}, "shares_at_the_fermi_level_percent": {"Ir 5d": 95, "the rest": 5}, "states_at_the_fermi_level_per_eV_per_atom_of_its_element": {"Ir 5d": 0.97}}, "ground_state": {"method": "r²SCAN", "program": "our DFT code", "energy_above_hull_meV_per_atom": 57, "magnetic_order": "none"}, "notes_on_the_results": {"notes": ["Within 1.5 eV of the Fermi level the density of states, per eV and atom and averaged over about 0.1 eV, is highest (1.50) at +0.90 eV. It stays above half of that from −1.18 to +1.23 eV. Within 1.5 eV of the Fermi level it is lowest (0.28) at the upper end of that range.", "The remaining notes are on the crystal's structure and ground state.", "Another structure of this formula, a measured one (COD 9008470) in space group Fm-3m, lies 57 meV per atom below the crystal."]}, "run_times": {"this_property": ["Our DFT code, r²SCAN single point with density of states (3 atoms, 15×15×15 k-mesh, 28×28×28 k-mesh for the density of states): 14 s on 16 vCPUs (AMD EPYC)."]}}